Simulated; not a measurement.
{"series": "SiCl3OC(CH3)(CHC(CH3)(O))* → SiCl2OC(CH3)(CHC(CH3)(O))* + Cl*, on the clean faces of conductors", "what_changes": "the face", "about": "These values are gathered from the members' own records, and the series may have further members that aren't given here. A pair of members is compared in the methods that have both. The methods disagree on it if two put it in opposite orders, each by more than any stated margin, and it's otherwise too close to tell if one is within that margin. Signs are counted likewise. A percentage is null where the mean size is within the margin. Agreement between methods doesn't show that they're right.", "quantities": [{"quantity": "the reaction's energy, in eV", "methods_and_checks": ["Plane-wave PAW DFT. rev-vdW-DF2 made the structures and vibrations, from starts that learned potentials proposed, and r²SCAN+rVV10, optB88-vdW and RPBE are single points on those structures. optB88-vdW is close kin to rev-vdW-DF2, so their agreement shows little, and RPBE has no dispersion, so it binds large fragments too weakly. A star marks what is adsorbed. Each fragment is alone in its cell on a clean face, where a film that grows is crowded and rough. Energies are electronic, with no zero-point energy unless they say so. Against 9 binding energies of H, O and small molecules on Ru, Rh and Ir, derived from measurements, the mean absolute error was 0.33 eV (29% of the mean size) in rev-vdW-DF2, 0.49 (43%) in r²SCAN+rVV10, 0.33 (29%) in optB88-vdW and 0.29 (25%) in RPBE. In rev-vdW-DF2, all of them were too strong. RPBE's error is mostly that of NH₃ and two alkanes, which it binds too weakly or not at all. In rev-vdW-DF2, 7 differences between them of over 0.2 eV (0.61 on average) were 25% off, and 100% had the right sign. So rev-vdW-DF2 missed our pass mark (0.2 eV and 25%, with differences under 50% off and 85% right in sign). Trends between faces are barely tested. No measured case had a halogen, a precursor or a large ligand, or was on Mo or a compound."], "members": [{"member": "CoSi(100)", "note": "SiCl3OC(CH3)(CHC(CH3)(O))* is taken as it lands from the gas, with no full bond from its Si to the slab. A form with one may be much lower, and may be the one in which it lands on another face. ", "rev-vdW-DF2": -1.19, "r²SCAN+rVV10": -1.24, "optB88-vdW": -1.15, "RPBE": -1.25}, {"member": "CoSi₂(110)", "note": "SiCl3OC(CH3)(CHC(CH3)(O))* is taken as it lands from the gas, with no full bond from its Si to the slab. A form with one may be much lower, and may be the one in which it lands on another face. ", "rev-vdW-DF2": -0.86, "r²SCAN+rVV10": -0.89, "optB88-vdW": -0.76, "RPBE": -0.63}, {"member": "CoSi₂(111)", "note": "SiCl3OC(CH3)(CHC(CH3)(O))* is taken as it lands from the gas, with no full bond from its Si to the slab. A form with one may be much lower, and may be the one in which it lands on another face. ", "rev-vdW-DF2": -0.86, "r²SCAN+rVV10": -1.03, "optB88-vdW": -0.67, "RPBE": -0.51}, {"member": "CsCl-type RuSi(110)", "note": "SiCl3OC(CH3)(CHC(CH3)(O))* is taken as it lands from the gas, with no full bond from its Si to the slab. A form with one may be much lower, and may be the one in which it lands on another face. ", "rev-vdW-DF2": -0.93, "r²SCAN+rVV10": -1.0, "optB88-vdW": -0.73, "RPBE": -0.68}, {"member": "IrSi(011)", "note": "SiCl3OC(CH3)(CHC(CH3)(O))* is taken as it lands from the gas, with no full bond from its Si to the slab. A form with one may be much lower, and may be the one in which it lands on another face. ", "rev-vdW-DF2": -1.28, "r²SCAN+rVV10": -1.44, "optB88-vdW": -1.13, "RPBE": -1.09}, {"member": "MnP-type RhSi(011)", "note": "SiCl3OC(CH3)(CHC(CH3)(O))* is taken as it lands from the gas, with no full bond from its Si to the slab. A form with one may be much lower, and may be the one in which it lands on another face. ", "rev-vdW-DF2": -1.36, "r²SCAN+rVV10": -1.37, "optB88-vdW": -1.26, "RPBE": -1.01}, {"member": "NiSi(010)", "note": "SiCl3OC(CH3)(CHC(CH3)(O))* is taken as it lands from the gas, with no full bond from its Si to the slab. A form with one may be much lower, and may be the one in which it lands on another face. ", "rev-vdW-DF2": -0.96, "r²SCAN+rVV10": -0.93, "optB88-vdW": -0.95}, {"member": "NiSi(111)", "note": "SiCl3OC(CH3)(CHC(CH3)(O))* is taken as it lands from the gas, with no full bond from its Si to the slab. A form with one may be much lower, and may be the one in which it lands on another face. SiCl2OC(CH3)(CHC(CH3)(O))* moves an atom of the slab by 0.77 Å, so it doesn't simply lie on the face as that was cut.", "rev-vdW-DF2": -1.63, "r²SCAN+rVV10": -1.87, "optB88-vdW": -1.45, "RPBE": -1.13}, {"member": "NiSi₂(111)", "note": "SiCl3OC(CH3)(CHC(CH3)(O))* is taken as it lands from the gas, with no full bond from its Si to the slab. A form with one may be much lower, and may be the one in which it lands on another face. ", "rev-vdW-DF2": -0.99, "r²SCAN+rVV10": -1.09, "optB88-vdW": -1.0, "RPBE": -0.92}, {"member": "PtSi(011)", "note": "SiCl3OC(CH3)(CHC(CH3)(O))* is taken as it lands from the gas, with no full bond from its Si to the slab. A form with one may be much lower, and may be the one in which it lands on another face. ", "rev-vdW-DF2": -1.25, "r²SCAN+rVV10": -1.47, "optB88-vdW": -1.21, "RPBE": -1.13}, {"member": "ScSi(010)", "note": "SiCl3OC(CH3)(CHC(CH3)(O))* is taken as it lands from the gas, with no full bond from its Si to the slab. A form with one may be much lower, and may be the one in which it lands on another face. ", "rev-vdW-DF2": -2.4, "r²SCAN+rVV10": -2.34, "optB88-vdW": -2.45, "RPBE": -2.28}]}, {"quantity": "the barrier, as the rise from the reactants to the highest of them, the top and the products, in eV", "methods_and_checks": ["Plane-wave PAW DFT. rev-vdW-DF2 made the structures and vibrations, from starts that learned potentials proposed, and r²SCAN+rVV10, optB88-vdW and RPBE are single points on those structures. optB88-vdW is close kin to rev-vdW-DF2, so their agreement shows little, and RPBE has no dispersion, so it binds large fragments too weakly. A star marks what is adsorbed. Each fragment is alone in its cell on a clean face, where a film that grows is crowded and rough. Energies are electronic, with no zero-point energy unless they say so. Against 15 barriers of small molecules on Ru, Rh, Ir and NiAl, derived from measurements (three are those of functionals that match molecular beams, one of them RPBE), the mean absolute error was 0.41 eV (46% of the mean size) in rev-vdW-DF2, 0.50 (55%) in r²SCAN+rVV10, 0.35 (39%) in optB88-vdW and 0.16 (18%) in RPBE. On average rev-vdW-DF2 put the 7 from the gas 0.56 eV (77%) too low, the 5 splittings on the surface 0.29 eV (31%) too low and the 3 recombinations 0.28 eV (22%) too high. In rev-vdW-DF2, 29 differences between them of over 0.2 eV (0.87 on average) were 58% off, and 86% had the right sign. So rev-vdW-DF2 missed our pass mark (0.2 eV and 25%, with differences under 50% off and 85% right in sign). RPBE met it. Trends between faces are barely tested. No measured case had a halogen, a precursor or a large ligand, or was on Mo or a silicide."], "members": [{"member": "CoSi(100)", "note": "SiCl3OC(CH3)(CHC(CH3)(O))* is taken as it lands from the gas, with no full bond from its Si to the slab. A form with one may be much lower, and may be the one in which it lands on another face. ", "rev-vdW-DF2": 0.65, "r²SCAN+rVV10": 0.74, "optB88-vdW": 0.7, "RPBE": 0.69}, {"member": "CoSi₂(110)", "note": "SiCl3OC(CH3)(CHC(CH3)(O))* is taken as it lands from the gas, with no full bond from its Si to the slab. A form with one may be much lower, and may be the one in which it lands on another face. ", "rev-vdW-DF2": 0.48, "r²SCAN+rVV10": 0.51, "optB88-vdW": 0.53, "RPBE": 0.75}, {"member": "CoSi₂(111)", "note": "SiCl3OC(CH3)(CHC(CH3)(O))* is taken as it lands from the gas, with no full bond from its Si to the slab. A form with one may be much lower, and may be the one in which it lands on another face. ", "rev-vdW-DF2": 1.04, "r²SCAN+rVV10": 1.18, "optB88-vdW": 1.09, "RPBE": 1.34}, {"member": "CsCl-type RuSi(110)", "note": "SiCl3OC(CH3)(CHC(CH3)(O))* is taken as it lands from the gas, with no full bond from its Si to the slab. A form with one may be much lower, and may be the one in which it lands on another face. ", "rev-vdW-DF2": 0.65, "r²SCAN+rVV10": 0.72, "optB88-vdW": 0.79, "RPBE": 1.16}, {"member": "IrSi(011)", "note": "SiCl3OC(CH3)(CHC(CH3)(O))* is taken as it lands from the gas, with no full bond from its Si to the slab. A form with one may be much lower, and may be the one in which it lands on another face. ", "rev-vdW-DF2": 0.77, "r²SCAN+rVV10": 0.85, "optB88-vdW": 0.8, "RPBE": 0.97}, {"member": "MnP-type RhSi(011)", "note": "SiCl3OC(CH3)(CHC(CH3)(O))* is taken as it lands from the gas, with no full bond from its Si to the slab. A form with one may be much lower, and may be the one in which it lands on another face. ", "rev-vdW-DF2": 0.83, "r²SCAN+rVV10": 0.94, "optB88-vdW": 0.88, "RPBE": 1.03}, {"member": "NiSi(010)", "note": "SiCl3OC(CH3)(CHC(CH3)(O))* is taken as it lands from the gas, with no full bond from its Si to the slab. A form with one may be much lower, and may be the one in which it lands on another face. ", "rev-vdW-DF2": 0.56, "r²SCAN+rVV10": 0.64, "optB88-vdW": 0.64}, {"member": "NiSi(111)", "note": "The saddle's mode hardly changes the reacting Si–Cl distance, so it's mainly another motion, such as a turn, a slide or an approach to the slab. SiCl3OC(CH3)(CHC(CH3)(O))* is taken as it lands from the gas, with no full bond from its Si to the slab. A form with one may be much lower, and may be the one in which it lands on another face. SiCl2OC(CH3)(CHC(CH3)(O))* moves an atom of the slab by 0.77 Å, so it doesn't simply lie on the face as that was cut.", "rev-vdW-DF2": 0.91, "r²SCAN+rVV10": 0.91, "optB88-vdW": 1.03, "RPBE": 1.05}, {"member": "NiSi₂(111)", "note": "SiCl3OC(CH3)(CHC(CH3)(O))* is taken as it lands from the gas, with no full bond from its Si to the slab. A form with one may be much lower, and may be the one in which it lands on another face. ", "rev-vdW-DF2": 0.92, "r²SCAN+rVV10": 1.09, "optB88-vdW": 0.95}, {"member": "PtSi(011)", "note": "SiCl3OC(CH3)(CHC(CH3)(O))* is taken as it lands from the gas, with no full bond from its Si to the slab. A form with one may be much lower, and may be the one in which it lands on another face. ", "rev-vdW-DF2": 0.88, "r²SCAN+rVV10": 0.96, "optB88-vdW": 0.9, "RPBE": 1.18}, {"member": "ScSi(010)", "note": "SiCl3OC(CH3)(CHC(CH3)(O))* is taken as it lands from the gas, with no full bond from its Si to the slab. A form with one may be much lower, and may be the one in which it lands on another face. On PET-MAD the molecule broke as it landed in 13 of 112 tries, so it probably also has a faster way to split than this one.", "rev-vdW-DF2": 0.08, "r²SCAN+rVV10": 0.25, "optB88-vdW": 0.06, "RPBE": 0.12}]}]}